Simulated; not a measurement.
{"formula": "Mg4PdGa3", "space_group": "P4/mmm", "property": "electric field gradients and quadrupole couplings", "method": {"name": "r²SCAN", "program": "our DFT code", "known_error": "In our tests on 74 crystals, 83 quadrupole couplings of various elements lay typically 10% from the measured ones, and within 25% four times in five, though small ones can be far off."}, "notes": ["The gradients are for atoms at rest. Vzz is the tensor's principal value of largest size. A coupling is the size of eQVzz/h, for the isotope's tabulated quadrupole moment Q (Stone, IAEA, INDC(NDS)-0833, 2021). A site's number counts its element's sites in the structure's order.", "The gradient at Pd is what is left of large parts that cancel. In our repeats of gradients over 0.3 × 10²¹ V/m² that passed our other checks, our DFT code's and VASP's sizes differed by over a quarter at 3 of 36 sites of Pd and 12 of 55 of Pt."], "caution": "Some of these results are doubtful; see the notes after them.", "values": {"sites": {"Mg": {"Vzz_1e21_V_per_m2": -0.39, "asymmetry": 0.66, "isotope": "25Mg", "quadrupole_coupling_size_MHz": 1.88, "highest_NQR_line_MHz": 0.528}, "Pd": {"Vzz_1e21_V_per_m2": 0.87, "asymmetry": 0.0, "isotope": "105Pd", "quadrupole_coupling_size_MHz": 14.0, "highest_NQR_line_MHz": 4.19}, "Ga1": {"Vzz_1e21_V_per_m2": -0.69, "asymmetry": 0.0, "Vzz_axis": "along c", "isotope": "69Ga", "quadrupole_coupling_size_MHz": 2.85, "highest_NQR_line_MHz": 1.42}, "Ga2": {"Vzz_1e21_V_per_m2": 1.78, "asymmetry": 0.0, "Vzz_axis": "along c", "isotope": "69Ga", "quadrupole_coupling_size_MHz": 7.35, "highest_NQR_line_MHz": 3.67}, "Ga3": {"Vzz_1e21_V_per_m2": -1.38, "asymmetry": 0.0, "Vzz_axis": "along c", "isotope": "69Ga", "quadrupole_coupling_size_MHz": 5.72, "highest_NQR_line_MHz": 2.86}}}, "structure": {"cell": {"a": 4.627, "c": 6.59}, "sites": [["Mg", "4i", 0, 0.5, 0.2391], ["Pd", "1a", 0, 0, 0], ["Ga", "1b", 0, 0, 0.5], ["Ga", "1c", 0.5, 0.5, 0], ["Ga", "1d", 0.5, 0.5, 0.5]], "relaxed_in": "r²SCAN", "starting_structure": "a calculated one from the Alexandria database"}, "ground_state": {"method": "r²SCAN", "program": "our DFT code", "energy_above_hull_meV_per_atom": 63, "magnetic_order": "none"}, "notes_on_the_results": {"notes": ["At Ga1, a coarser mesh of k-points changes the gradient by 14%.", "At Ga3, a coarser mesh of k-points changes the gradient by 8%.", "By Löwdin's projections, Ga1's p orbital along the axis of Vzz holds 1.12 electrons, and the two across it 0.91 each on average; Ga2's p orbital along the axis of Vzz holds 0.92 electrons, and the two across it 1.14 each on average; Ga3's p orbital along the axis of Vzz holds 0.95 electrons, and the two across it 0.91 each on average. These counts move charge from anions to cations, so they compare only between sites with like neighbours, and to about 0.03 electron. In our tests such counts followed large changes of a gradient, but not always those of about 10%.", "At Mg and Pd, a coarser mesh of k-points may change the gradient by up to a quarter, or by 0.04 × 10²¹ V/m² where it is small.", "The remaining notes are on the crystal's structure and ground state.", "Another structure of this formula, one from Alexandria in space group Pmm2, lies 31 meV per atom below the crystal."]}, "run_times": {"this_property": ["Our DFT code, r²SCAN single point with electric field gradients (8 atoms, 2,800 k-points): 22 s on 16 vCPUs (Intel Xeon).", "Our DFT code, r²SCAN single point with electric field gradients (8 atoms, 1,372 k-points): 30 s on 4 vCPUs (Intel Xeon).", "Our DFT code, r²SCAN single point (8 atoms, 640 k-points): 20 s on 4 vCPUs (Intel Xeon).", "Together these used 9.2 vCPU-minutes."]}}